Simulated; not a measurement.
{"formula": "V9Te8", "space_group": "P1", "property": "relaxed structure and formation energy", "method": {"name": "r²SCAN", "program": "dft", "known_error": "On compounds other than oxides and halides in our tests, it missed measured formation enthalpies by 0.06 eV per atom and volumes by 1.6% on average. Its competing phases and elements may have used any of our builds. Put on one zero, their energies agreed within 0.13 meV per atom in nine of ten, but about one magnetic run in fifty ended in another state."}, "notes": ["DFT took every step of the relaxation. No distortion of lower symmetry was looked for, except any that an order of spins or orbitals brings, so the crystal may be unstable against one.", "The values with spin–orbit coupling rest on a further run, with no atom moved and the spins started along c. All the others leave it out.", "The hull is built from a list of measured and predicted phases of these elements, in the same method. Most of those were relaxed by a learned potential and then loosely by DFT, which in a few left the potential's cell as it was.", "In our tests the cohesive energies of 22 transition metals missed by 0.4 eV per atom on average, and a compound carries its elements' errors in proportion.", "A label such as V1 counts that element's sites, in the structure's order.", "The formation energy is relative to bcc V and trigonal Te.", "Our list of phases has no other structure of this formula, so none was compared.", "Its gap is called direct or indirect in the zone of the magnetic cell, which is twice as large as the crystal's primitive cell and folds its bands.", "r²SCAN can choose the wrong magnetic order, or give one to a crystal that really has none."], "caution": "Some of these results are doubtful; see the notes after them.", "structure": {"cell": {"a": 7.33, "b": 7.308, "c": 7.928, "alpha": 74.07, "beta": 74.75, "gamma": 85.78}, "sites": [["V", "1a", 0, 0, 0], ["V", "1a", 0.0157, -0.0572, 0.5045], ["V", "1a", 0.0875, 0.7074, 0.8316], ["V", "1a", 0.0862, 0.7027, 0.2572], ["V", "1a", 0.1632, 0.4154, 0.0914], ["V", "1a", 0.1479, 0.4668, 0.5963], ["V", "1a", 0.3682, 0.7855, 0.9515], ["V", "1a", 0.3488, 0.777, 0.4615], ["V", "1a", 0.8004, 0.625, 0.1354], ["Te", "1a", 0.277, 0.0596, 0.664], ["Te", "1a", 0.2908, 0.0435, 0.1573], ["Te", "1a", 0.4331, 0.5114, 0.7615], ["Te", "1a", 0.4257, 0.5016, 0.259], ["Te", "1a", 0.7486, 0.908, 0.8334], ["Te", "1a", 0.7453, 0.8949, 0.3313], ["Te", "1a", 0.8984, 0.3563, 0.4244], ["Te", "1a", 0.8819, 0.3733, 0.9265]], "relaxed_in": "r²SCAN", "before_relaxation": {"source": "a calculated one from the Materials Project", "space_group": "P1", "cell": {"a": 7.232, "b": 7.388, "c": 7.837, "alpha": 74.84, "beta": 74.59, "gamma": 89.75}, "sites": [["V", "1a", 0, 0, 0], ["V", "1a", 0.0013, 0.0148, 0.5038], ["V", "1a", 0.0706, 0.7057, 0.779], ["V", "1a", 0.0778, 0.7121, 0.3328], ["V", "1a", 0.1415, 0.4244, 0.1123], ["V", "1a", 0.1527, 0.4084, 0.6127], ["V", "1a", 0.3053, 0.7822, 0.9818], ["V", "1a", 0.3536, 0.794, 0.467], ["V", "1a", 0.8451, 0.6362, 0.1324], ["Te", "1a", 0.2903, 0.0571, 0.6669], ["Te", "1a", 0.2922, 0.0639, 0.1672], ["Te", "1a", 0.4151, 0.5296, 0.7654], ["Te", "1a", 0.4204, 0.5258, 0.2686], ["Te", "1a", 0.7349, 0.8934, 0.846], ["Te", "1a", 0.7476, 0.9007, 0.3409], ["Te", "1a", 0.8618, 0.3696, 0.4544], ["Te", "1a", 0.864, 0.3589, 0.9437]]}}, "values": {"formation_energy_eV_per_atom": -0.536, "energy_above_hull_meV_per_atom": 62, "cohesive_energy_eV_per_atom": 4.08, "band_gap_eV": 0.31, "gap_is_direct": true, "least_direct_gap_eV": 0.31, "density_g_per_cm3": 6.23, "volume_Å3_per_atom": 23.18, "magnetic_order": "antiferromagnetic", "kind_of_order_is_decided_in_this_method": true, "net_moment_μB_per_formula_unit": 0.0, "formation_energy_with_spin_orbit_eV_per_atom": -0.527, "band_gap_with_spin_orbit_eV": 0.29, "dimensions_of_bonding": 3, "is_polar": true, "nearest_neighbours_Å": {"V–V": 2.6, "V–Te": 2.73}, "neighbours": {"V1": "4 V at 2.71 to 3.01 Å and 5 Te at 2.74 to 2.84 Å", "V2 and V6": "3 V at 2.60 to 2.90 Å and 5 Te at 2.77 to 3.02 Å", "V3 and V4": "7 V at 2.64 to 2.98 Å and 4 Te at 2.78 to 2.83 Å", "V5, V7 and V9": "4 V at 2.64 to 3.01 Å and 5 Te at 2.73 to 2.84 Å", "V8": "4 V (1 at 2.60, 1 at 2.63 and 2 at 2.98 Å) and 5 Te at 2.76 to 2.92 Å", "Te1": "6 V at 2.78 to 3.00 Å", "Te2 and Te4": "6 V at 2.75 to 2.89 Å", "Te3, Te5 and Te6": "5 V at 2.74 to 2.92 Å", "Te7": "5 V at 2.78 to 3.02 Å", "Te8": "5 V at 2.73 to 2.79 Å"}, "lowest_mixture_of_other_formulas": [{"formula": "VTe", "space_group": "P6_3/mmc", "share_of_atoms": 0.941, "formation_energy_eV_per_atom": -0.635, "structure_is_from": "the Materials Project"}, {"formula": "V", "share_of_atoms": 0.059}], "energy_above_that_mixture_meV_per_atom": 62}, "notes_on_the_results": {"notes": ["The crystal's relaxation moved far from the starting structure.", "Through its 4 to 5 Te, each V shares edges with 6 to 8 V, and corners with 3 to 9 V (V–Te–V 116 to 136°).", "Started from a learned potential's guess instead, DFT relaxes the crystal into another form, which isn't clearly lower.", "Spin–orbit coupling changes the gap by at most a third, and on average narrows the direct gaps by under a third of the least one, so the bands are taken not to be inverted by it. Its band edges weren't searched for again with spin–orbit coupling, so its gap with that may be too wide.", "Without a U, the gap in r²SCAN of a compound with moments on an open d shell can be several times too narrow."]}, "run_times": {"relaxation_and_ground_state": ["The learned potential PET-OMat, first guess at the structure, which DFT may not use (17 atoms): 9 s on 4 vCPUs (Intel Xeon).", "r²SCAN single point, 10 runs (17 atoms, spin-polarised): from 5.5 min (36 k-points) to 83 min (144 k-points, light settings) on 4 vCPUs, summing to 4.8 h.", "r²SCAN single point, 7 runs (spin-polarised, light settings): from 6.0 min to 13 min (both of those: 17 atoms, 140 k-points) on 32 vCPUs, summing to 55 min.", "r²SCAN single point, 8 runs (spin-polarised, light settings): from 21 s (17 atoms, 140 k-points) to 3.0 min (34 atoms, 70 k-points) on one H100 GPU, summing to 10 min.", "r²SCAN single point, 4 runs (spin-polarised, light settings): from 3.5 min to 8.2 min (both of those: 17 atoms, 140 k-points) on 16 vCPUs, summing to 22 min.", "r²SCAN relaxation, with its SCF unconverged (17 atoms, 120 k-points, spin-polarised): 44 s on one H100 GPU.", "r²SCAN relaxation (17 atoms, 120 k-points, spin-polarised, 14 steps): 61 min on 32 vCPUs (Intel Xeon).", "r²SCAN relaxation, 7 runs (spin-polarised): from 38 s (17 atoms, 100 k-points, 2 steps) to 2.5 min (17 atoms, 100 k-points, 5 steps) on 16 vCPUs, summing to 12 min.", "r²SCAN relaxation, 6 runs (spin-polarised): from 7 s (17 atoms, 36 k-points, 8 steps) to 16 s (34 atoms, 60 k-points, 9 steps) on one H100 GPU, summing to 58 s.", "r²SCAN relaxation (17 atoms, 48 k-points, spin-polarised, 9 steps): 8.8 min on 4 vCPUs (Intel Xeon).", "r²SCAN single point, 32 runs (17 atoms, light settings): from 91 s (140 k-points) to 14 min (144 k-points, spin-polarised) on 4 vCPUs, summing to 2.0 h.", "r²SCAN single point, 46 runs (spin-polarised): from 35 s (17 atoms, 140 k-points, light settings) to 5.7 min (34 atoms, 70 k-points, light settings) on 16 vCPUs, summing to 63 min.", "r²SCAN single point, 20 runs (spin-polarised): from 4 s (17 atoms, 144 k-points, light settings) to 7 s (17 atoms, 280 k-points) on one H100 GPU, summing to 99 s.", "r²SCAN single point, with its SCF unconverged, 2 runs (17 atoms, 140 k-points, spin-polarised, light settings): 6.3 to 14 min each on 16 vCPUs.", "r²SCAN single point, with its SCF unconverged, 6 runs (17 atoms, spin-polarised, light settings): from 33 min (140 k-points) to 81 min (144 k-points) on 4 vCPUs (Intel Xeon), summing to 5.0 h.", "r²SCAN single point with band energies (34 atoms, 144 k-points, bands at 105 k-points, spin-polarised): 11 min on 16 vCPUs (Intel Xeon).", "r²SCAN single point with band energies, 2 runs (34 atoms, spin-polarised): 4 s (18 k-points, bands at 12 k-points) and 8 s (144 k-points, bands at 14 k-points) on one H100 GPU.", "r²SCAN+SOC single point with band energies (34 atoms, 18 k-points, bands at 12 k-points): 17 min on 16 vCPUs (AMD EPYC).", "Together these used 149 vCPU-hours and 14 min of an H100."]}}